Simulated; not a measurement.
{"formula": "SrGaAlS4", "space_group": "P4/nbm", "property": "point defect", "of": {"defect": "S vacancy"}, "method": {"name": "HSE06 supercell at one k-point, with the atoms held where r²SCAN left them after a search in PBEsol, and corrected for its size", "program": "VASP 6.6.1, with our DFT code for the band gap and the permittivities, and pydefect 0.10.1 for the correction", "known_error": "Seven anion vacancies' levels were 0.5 eV from measured ones on average."}, "notes": ["Charges from +2 to 0 were calculated, in a supercell of 56 atoms whose images lie 11.9 Å apart. There, at one mean-value k-point, away from Γ, VASP relaxed eight defect structures with PBEsol, and then, with r²SCAN, the best at each charge that the defect held. A relaxation stops, often at its first step in the second functional, once it is predicted to gain under 4 meV more in the first or 8 meV in the second, and that gain is counted. One that runs out of steps may have up to 50 meV left. The size correction (after Kumagai and Oba) uses a static permittivity of 7.9 to 9.5 by axis.", "Only the nearest neighbours are listed, so longer bonds may be left out.", "The remaining notes are on the crystal's structure and ground state.", "The gap in r²SCAN is typically 20 to 30% too narrow, by our tests."], "caution": "Some of these results are doubtful; see the notes after them.", "structure": {"origin_choice": 2, "cell": {"a": 7.487, "c": 5.948}, "sites": [["Sr", "2a", 0.25, 0.25, 0], ["Ga", "2d", 0.75, 0.25, 0.5], ["Al", "2c", 0.75, 0.25, 0], ["S", "8m", 0.0873, 0.9127, 0.2445]], "relaxed_in": "r²SCAN", "starting_structure": "a calculated one, made by putting other elements into a structure from the Materials Project or the Crystallography Open Database and relaxing it with the learned potential PET-OMat"}, "values": {"host_band_gap_eV": 3.74, "stable_charges": [2, 0], "further_charges_may_be_stable": true, "transition_levels": [{"charges": "+2/0", "above_valence_band_eV": 1.62, "below_conduction_band_eV": 2.12}]}, "ground_state": {"method": "r²SCAN", "program": "our DFT code", "energy_above_hull_meV_per_atom": 21, "magnetic_order": "none"}, "notes_on_the_results": {"notes": ["VASP then ran HSE06 on three of the defect's structures and on the perfect cell, with the atoms held. Those are the states that were stable in r²SCAN or might become so, and the hybrid hasn't tested any other charge. The valence-band top is the perfect cell's highest level, moved by r²SCAN's step from its k-point to the true top, and the gap of 3.7 eV is HSE06's by our DFT code.", "As the Fermi level rises through the gap, the defect's charge goes from +2 to 0. (+2/0) lies 1.62 eV above the valence-band top and 2.12 eV below the conduction-band bottom. It takes more than one electron at once (negative U), and there the charge +1 lies 0.13 eV higher. No negative state was found to be stable in the gap.", "Counting from the valence-band top, the study from r²SCAN's energies, in the same gap, has (+2/0) at 1.56 eV.", "At a charge of +2, one Ga atom nearby moves 1.2 Å away from the site, and then has 4 S at 2.21 to 2.62 Å. At a charge of 0, its nearest Al (at first 2.25 Å away) moves about 0.05 Å inwards, and its nearest Ga (at first 2.30 Å away) moves about 0.3 Å inwards.", "No run was made at a negative charge, since the search stops where PBEsol shows no level of the defect's own for more electrons, so such a state isn't ruled out.", "HSE06 often makes so wide a gap too narrow, by a few tenths of an eV or, in the widest, by over 2 eV, so levels may lie further from one edge or both than is given, and one just inside the true gap may be missed."]}, "run_times": {"this_property": ["Our DFT code, r²SCAN single point (14 atoms, 36 k-points): 10 s on 4 vCPUs (AMD EPYC).", "Our DFT code, HSE06 single point with band energies (14 atoms, 16 k-points, bands at 2 k-points): 41 s on 16 vCPUs (AMD EPYC).", "Our DFT code, r²SCAN single point with band energies (14 atoms, 54 k-points, bands at 4 k-points): 9 s on 4 vCPUs (AMD EPYC).", "Our DFT code, r²SCAN DFPT Γ-point phonons, permittivity and Born charges with their ground state (14 atoms, 36 k-points, further k-points of its own for the field's response): 23 s on 16 vCPUs (AMD EPYC).", "pydefect, finite-size charge corrections, 8 runs: 2 to 3 s each on 4 vCPUs, summing to 19 s.", "Its runs, timed or not, include those on the perfect crystal, and the semilocal search for the defect's structures."]}}